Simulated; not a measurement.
{"formula": "Cu3VSe4", "space_group": "P-43m", "property": "dielectric response", "method": {"name": "r²SCAN perturbation theory, at 0 K", "program": "dft"}, "notes": ["In our tests on crystals that have gaps under 1.5 eV and no Pb or Bi, the electronic permittivity was up to 40% off.", "Our six compounds of Cu had electronic permittivities 15 to 38% too high.", "The indices and the reflectance, at normal incidence, hold well below the gap and above the vibrations, and the polarisability is by Clausius and Mossotti's relation.", "Tensors have x along a and y in the plane of a and b, and a Born tensor is that of the atom at its site's listed position, with a row for each direction of the field.", "The listed frequencies are harmonic, at Γ and transverse, with each degenerate set given once. Stability away from Γ wasn't calculated.", "The static permittivity is for a cell that keeps its shape, so it leaves out any part from a piezoelectric strain.", "The remaining notes are on the crystal's structure and ground state.", "r²SCAN puts Cu's and Ag's filled d levels too high, so such a compound's gap is typically 0.6 to 1.1 eV too narrow, and can close."], "caution": "Some of these results are doubtful; see the notes after them.", "values": {"static_permittivity": 8.14, "electronic_permittivity": 7.73, "ionic_permittivity": 0.41, "refractive_index": 2.78, "principal_refractive_indices": [2.78, 2.78, 2.78], "birefringence": 0.0, "reflectance_below_the_gap": 0.222, "electronic_polarisability_Å3_per_formula_unit": 28.7, "static_permittivity_tensor": [[8.14, 0, 0], [0, 8.14, 0], [0, 0, 8.14]], "electronic_permittivity_tensor": [[7.73, 0, 0], [0, 7.73, 0], [0, 0, 7.73]], "born_charges_e": [{"site": "Cu", "mean": 0.22, "tensor": [[0.09, 0, 0], [0, 0.29, 0], [0, 0, 0.29]]}, {"site": "V", "mean": 1.11}, {"site": "Se", "mean": -0.44, "tensor": [[-0.44, -0.63, -0.63], [-0.63, -0.44, -0.63], [-0.63, -0.63, -0.44]]}], "infrared_active_frequencies_cm-1": [138, 165, 211, 350], "permittivity_that_each_adds": [0.22, 0.06, 0.0, 0.13], "other_optical_frequencies_cm-1": [76, 191, 199, 231], "highest_polar_longitudinal_frequency_cm-1": 353}, "measured": ["Measured on VCu3Se4 (P-43m): highest zone-centre phonon 345.8 cm⁻¹ (nanostructure, Raman at 633 nm).", "Measured on VCu3Se4 (P-43m): highest zone-centre phonon 343.3 cm⁻¹ (nanostructure, Raman)."], "structure": {"cell": {"a": 5.582}, "sites": [["Cu", "3c", 0, 0.5, 0.5], ["V", "1b", 0.5, 0.5, 0.5], ["Se", "4e", 0.2573, 0.2573, 0.2573]], "relaxed_in": "r²SCAN", "starting_structure": "a calculated one from the Materials Project"}, "ground_state": {"method": "r²SCAN", "program": "dft", "energy_above_hull_meV_per_atom": 0, "magnetic_order": "none"}, "notes_on_the_results": {"notes": ["The k-mesh may be coarse for the vibrations. It wasn't refined further, since a small error in their forces would change the static permittivity by under 4%.", "The least direct gap is only 1.34 eV in r²SCAN, whose gaps are usually too narrow, so the electronic permittivity and the figures that follow from it may be too large. In our tests r²SCAN's ε∞ was 7% above measurement in GaAs, but 29% in Cu₂O, whose band edge has d states.", "Of the 0.41 that the ions add to the mean permittivity, 0.22 comes from the vibration at 138 cm⁻¹ (kinetic energy 51% Se and 47% Cu), 0.13 from that at 350 cm⁻¹ (73% V and 24% Se) and 0.06 from that at 165 cm⁻¹ (64% Cu, 20% Se and 16% V). The polar vibrations' mean frequency, weighted by what each adds and taken over inverse squares, is 167 cm⁻¹.", "The lowest optical vibration's kinetic energy is 58% Cu and 42% Se, and the highest one's 73% V and 24% Se."], "on_the_method": {"known_error": "In our tests against measurements, in r²SCAN, electronic permittivities over 5, in transition metals' compounds, were typically 16% too high (12 crystals), and static ones under 20 in those compounds were 13% off (10, mostly measured at room temperature)."}}, "run_times": {"this_property": ["r²SCAN DFPT Γ-point phonons, permittivity and Born charges with their ground state (8 atoms, 128 k-points, further k-points of its own for the field's response): 59 s on 4 vCPUs (AMD EPYC 9R45)."]}}